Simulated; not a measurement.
{"property": "capture of carriers at a defect's level", "host": "wurtzite ZnO", "formula": "ZnO", "space_group": "P6_3mc", "defect": "a vacancy of Zn next to an interstitial H", "symbol": "v_Zn–H_i", "level": "(0/-1)", "series": ["Capture at the levels of v_Zn–H_i in wurtzite ZnO", "Capture at the (0/-1) level of v_Zn in wurtzite ZnO, alone and with a neighbouring defect", "Capture at the (0/-1) level of H_i in wurtzite ZnO, alone and with a neighbouring defect"], "method": "Every value is calculated by DFT, and not measured, in our plane-wave PAW DFT code. Each is under its method's name: the screened hybrid HSE06; DD-r²SCAN, which is r²SCAN with a share of 1/ε∞ = 0.229 of unscreened exact exchange; the middle-range hybrid HISS; or plain r²SCAN, whose gap is too narrow. The cell has 140 sites, on r²SCAN's lattice, with one mean-value k-point and smooth cutoffs centred on 510 eV (HSE06 and HISS) and 540 eV (DD-r²SCAN and r²SCAN). Each charge's start came from a search of many sites, shapes and spins in r²SCAN and HSE06, on an earlier build. HSE06 relaxed those starts. To find two states that a downhill path joins, one charge's structure is then given the other charge and relaxed. Each method relaxed both states at those spins, and followed each along the line through the minima, with closed shells kept unpolarised. Lower electronic states were searched for at both minima's structures, and not at the other points. The points take a looser SCF tolerance than the default, which moved a test's energy by under 0.2 meV. Where the carrier leaves its orbital on the defect, the difference of the two curves is extended as a straight line. Levels have Kumagai and Oba's correction (Phys. Rev. B 89, 195205), and count from that method's own band edges. The ions beyond the cell are added, as a second vibration that a point charge displaces, to the relaxation energies, Huang–Rhys factors, light, barriers and cross-sections. Cross-sections follow Alkauskas, Yan and Van de Walle (Phys. Rev. B 90, 075202), on each method's anharmonic curves. All take HSE06's electron–phonon coupling with the bands within 26 meV of the edge, uncorrected for the cell's charge, and a point charge's Sommerfeld factor at HSE06's harmonic mean mass. That analysis is by our own code. There is no spin–orbit coupling, dispersion term, vibrational entropy or narrowing of the gap by vibrations.", "lab_check": {"result": "This kind missed most of the marks that were set before it was compared with measurements. Only its levels passed. The figures are HSE06's, mostly for Si, Ge and GaN, and no gate oxide or silicon nitride was checked.", "levels": "Passed in HSE06 and DD-r²SCAN, and missed in the other two. 55 of 57 were found, and missed by 0.13 eV on average (10% of the gap), and by up to 0.67. DD-r²SCAN's missed by 0.13, HISS's by 0.18 and r²SCAN's by 0.28. Differences within a host missed by 0.14 eV, which is 90% of their mean size, though those over 0.2 eV had the right sign in 93% of pairs. The only three in oxides (Ga₂O₃ and ZnO) were all about 0.4 eV too shallow (34 to 71% of their depth). HSE06's gaps of GaN and AlN are 8% too narrow, and the other hybrids' 5 to 16% too wide. Oxides' gaps may be further off.", "relaxation_energies": "Missed. 20 were too large by 0.17 eV on average (53% of the measured mean), as an offset and not a factor, and the other hybrids' were larger still. In GaN about 0.07 eV of that comes from how the measured ones are defined. Changes within a host were good to 28%, and those over 0.1 eV had the right sign in 96% of pairs. Ten phonon energies were 37% too low, largely as they leave out the ions beyond the cell.", "light": "Missed. All 16 energies were too low, by 0.45 eV on average (17%; DD-r²SCAN's missed by 12% and HISS's by 11%) and by up to 1.3 in ZnO, though changes over 0.2 eV within a host all had the right sign. Ten widths in GaN were within 11% on average, but their order was unreliable.", "cross_sections": "Missed badly. 30 of 44 got a value. The 16 that release under three times their relaxation energy were off by a median factor of 10, and by up to 10⁵. The other 14 were off by a median factor of about 6,000, and by up to 10¹⁰ or more, nearly all too low, as were all 7 at attractive centres.", "barriers": "Missed. The cross-sections' own had a value for only 11, which missed by 0.02 eV on average, or as much as their size. Of the 16 classical barriers on the curves, 8 were under 0.1 eV, and the rest were 0.12 to 2.3 eV. So a high barrier or a small cross-section here doesn't show that the real capture is slow."}, "known_error": "A random sample, of 69 levels of 25 defects, was repeated in HSE06 in a cell about twice as large, at one k-point. In gaps over 2 eV the levels moved by 0.3% of the gap on average, the relaxation energies by 1.5% of their mean and the barriers by 5% of theirs. In narrower gaps those were 1.3%, 7% and 27%, the last mostly in a few cases. Cross-sections typically moved under twofold, but at worst by over 10⁵ (in Ge). By the later, fuller set of those repeats, about one in nine distances between the minima, and one in seven Huang–Rhys factors, moved by 10% or more. Searching 26 crossings in all coordinates changed their barriers by about 20% of their mean, and lowered 5 by over 0.1 eV. In a small cell, VASP's HSE06 repeated 172 sums of the two relaxation energies to 0.3% of their mean in the wider gaps, and to 0.5% in the narrower. In one more it ended in another electronic state, and was 55% higher. A barrier that rests on an extended curve is rough. Searching 61 defects again, with three times the random moves, found a lower state at 7 of their 183 stable charges (4%).", "definitions": "Q is the mass-weighted distance along the straight line from the higher charge's minimum (x = 0) to the lower's (x = 1). A charge's relaxation energy is its energy at the other's structure above its own minimum. Its phonon energy is from the cell's curvature along Q about that minimum, and its Huang–Rhys factor counts the phonons in its relaxation. A barrier on the curves is the least classical energy at which the two states meet, with the carrier at its band's edge. Tunnelling or a crossing off the line can make a real activation energy far lower, and a repulsive centre's field adds to it. Marcus's is (released − λ)²/4λ, for the mean relaxation energy λ, where the two are within twofold. A capture is inverted if it releases more than the final charge's relaxation energy. Light's energies are vertical ones, between the level and that band's edge. They're given where they lie in the gap and both charges keep the carrier on the defect, and don't show that it glows. A width is at half height, for a Gaussian. It takes one vibration along the line for all those in the cell, and so is narrower than they would give wherever soft and stiff ones both take part. A cross-section is for direct capture by many phonons alone, into one final structure, and is the coefficient over √(3kT/m), with the density-of-states mass. It leaves out capture through excited or hydrogen-like states, other vibrations, Auger capture and light, so a real one can be far larger. The carrier is taken to be in its band, though many oxides trap holes by themselves. A host's atom between the sites, with an empty site beside it, has sometimes just swung aside by about 1 Å, with its bonds whole. A small v is a vacancy.", "notes_with_values_in_HSE06_unless_they_name_another_method": ["Some of these results are doubtful; see the notes after them."], "band_gap_eV": {"HSE06": 2.54, "DD-r²SCAN": 3.35, "HISS": 3.46, "r²SCAN": 1.26}, "level_above_valence_band_eV": {"HSE06": 0.66, "DD-r²SCAN": 1.17, "HISS": 1.18, "r²SCAN": 0.21}, "distance_between_the_minima_u½Å": {"HSE06": 2.66, "DD-r²SCAN": 2.85, "HISS": 2.95, "r²SCAN": 0.64}, "longest_move_of_an_atom_Å": {"HSE06": 0.17, "DD-r²SCAN": 0.18, "HISS": 0.19, "r²SCAN": 0.04}, "part_of_each_relaxation_energy_from_ions_beyond_the_cell_eV": 0.21, "states": [{"charge": 0, "net_spin_μB": 1, "structure_in_HSE06": "One H lies between the sites, with 1 O at 0.97 Å. A 4-fold site of Zn is empty, 0.98 Å from the H.", "relaxation_is_a_rough_one_from_an_extended_curve_in": "HSE06", "relaxation_energy_eV": {"HSE06": 0.56, "DD-r²SCAN": 0.73, "HISS": 0.93, "r²SCAN": 0.24}, "phonon_energy_meV": {"HSE06": 23, "DD-r²SCAN": 25, "HISS": 26, "r²SCAN": 25}, "Huang_Rhys_factor": {"HSE06": 18.0, "DD-r²SCAN": 24.0, "HISS": 31.0, "r²SCAN": 4.2}}, {"charge": -1, "net_spin_μB": 0, "structure_in_HSE06": "One H lies between the sites, with 1 O at 0.98 Å. A 4-fold site of Zn is empty, 0.96 Å from the H.", "relaxation_energy_eV": {"HSE06": 0.87, "DD-r²SCAN": 0.99, "HISS": 1.1, "r²SCAN": 0.25}, "phonon_energy_meV": {"HSE06": 29, "DD-r²SCAN": 30, "HISS": 31, "r²SCAN": 29}, "Huang_Rhys_factor": {"HSE06": 26.0, "DD-r²SCAN": 29.0, "HISS": 32.0, "r²SCAN": 4.4}}], "electron_capture": {"reaction": "v_Zn–H_i(0) + e⁻ → v_Zn–H_i(-1)", "centre": "neutral", "energy_released_eV": {"HSE06": 1.88, "DD-r²SCAN": 2.18, "HISS": 2.28, "r²SCAN": 1.05}, "Marcus's_barrier_eV": {"HSE06": 0.48, "DD-r²SCAN": 0.51, "HISS": 0.39, "r²SCAN": 0.66}, "emitted_light_eV": {"HSE06": 1.01, "DD-r²SCAN": 1.19, "HISS": 1.18, "r²SCAN": 0.8}, "its_width_at_0_K_eV": {"HSE06": 0.44, "DD-r²SCAN": 0.46, "HISS": 0.48, "r²SCAN": 0.3}, "absorbed_light_that_frees_the_carrier_eV": {"DD-r²SCAN": 2.9, "HISS": 3.21}, "direct_multiphonon_cross_section_at_300_K_cm²": {"HSE06": 2.9e-19, "DD-r²SCAN": 4.5e-20, "HISS": 7.2e-20, "r²SCAN": 1e-20}, "its_range_among_the_hybrids_in_decades": 0.8, "in_HSE06": {"coupling_eV_per_u½Å": 0.013, "coupling_taken_at": "v_Zn–H_i(0)", "Sommerfeld_factor_at_300_K": 1.0, "coefficient_at_300_K_cm³_per_s": 6.9e-12, "cross_section_cm²": {"150 K": 2.8e-20, "450 K": 1.3e-18}, "its_activation_energy_near_300_K_eV": 0.1}}, "hole_capture": {"reaction": "v_Zn–H_i(-1) + h⁺ → v_Zn–H_i(0)", "centre": "attractive", "energy_released_eV": {"HSE06": 0.66, "DD-r²SCAN": 1.17, "HISS": 1.18, "r²SCAN": 0.21}, "barrier_rests_on_an_extended_curve_in": "HSE06, DD-r²SCAN and HISS", "barrier_on_the_curves_eV": {"HSE06": 0.01, "DD-r²SCAN": 0.06, "HISS": 0.02, "r²SCAN": 0.0}, "Marcus's_barrier_eV": {"HSE06": 0.0, "DD-r²SCAN": 0.03, "HISS": 0.01, "r²SCAN": 0.0}, "emitted_light_eV": {"DD-r²SCAN": 0.45, "HISS": 0.25}, "absorbed_light_that_frees_the_carrier_eV": {"HSE06": 1.53, "DD-r²SCAN": 2.16, "HISS": 2.28, "r²SCAN": 0.46}, "doubts_on_the_cross_section": "A value over 2.5e-14 cm² passes what s-wave scattering allows at 300 K, so it only shows that the capture is very fast.", "direct_multiphonon_cross_section_at_300_K_cm²": {"HSE06": 1.1e-12, "DD-r²SCAN": 2.8e-13, "HISS": 7.2e-13, "r²SCAN": 1.2e-13}, "its_range_among_the_hybrids_in_decades": 0.6, "in_HSE06": {"coupling_eV_per_u½Å": 0.054, "coupling_taken_at": "v_Zn–H_i(0)", "Sommerfeld_factor_at_300_K": 15.0, "coefficient_at_300_K_cm³_per_s": 1e-05, "cross_section_cm²": {"150 K": 2.3e-12, "450 K": 7.1e-13}, "its_activation_energy_near_300_K_eV": -0.03}}, "agreement_between_methods": {"the_level_lies": {"in the gap's lower half": "HSE06, DD-r²SCAN, HISS and r²SCAN"}, "the_lower_barrier_on_the_curves_is": {"the hole's": "HSE06, DD-r²SCAN, HISS and r²SCAN"}, "the_electron's_capture_is": {"inverted": "HSE06, DD-r²SCAN, HISS and r²SCAN"}, "the_hole's_capture_is": {"inverted": "HSE06, DD-r²SCAN and HISS", "not inverted": "r²SCAN"}, "range_of_λ_among_the_hybrids_as_percent_of_its_mean": 35}, "atoms_in_HSE06": {"orbital_that_takes_the_carrier": "By Löwdin's projections at x = 0.5 and one k-point, which can make like atoms differ, it has 63% on O4 (mostly p), and 5% on the half of the atoms that is furthest from the defect.", "bonds_and_near_distances_that_change_most_Å_from_0_to_-1": ["O1–O4 3.445 → 3.269", "O2–O3 3.302 → 3.429", "Zn2–O4 2.013 → 1.897", "O4–Zn4 2.004 → 1.891", "Zn3–O4 2.005 → 1.898", "O1–O3 3.202 → 3.285", "Zn3–O7 1.960 → 2.021", "Zn2–O5 1.928 → 1.980", "Zn4–O6 1.950 → 2.000"], "shortest_distances_between_a_vacancy's_neighbours_Å": ["O–O 3.21 → 3.27 (3.24 in the perfect crystal)", "O–O 3.20 → 3.28 (3.21 in the perfect crystal)", "O–O 3.44 → 3.27 (3.24 in the perfect crystal)", "O–O 3.30 → 3.43 (3.21 in the perfect crystal)", "O–O 3.46 → 3.43 (3.21 in the perfect crystal)", "O–O 3.48 → 3.43 (3.24 in the perfect crystal)"], "columns": "atom | place at x = 0, in Å from the defect's middle | move to x = 1, in Å | moments at x = 0 and 1, in μB | Bader charges likewise", "nearest_atoms": ["H1 | -0.44 0.18 -0.13 | 0.09 0.09 -0.05 | 0.00 0.00 | 0.62 0.64", "O1 | -1.17 0.72 -0.49 | 0.03 0.02 -0.01 | 0.00 0.00 | -1.29 -1.29", "O2 | 0.42 -2.07 -0.53 | -0.01 -0.07 -0.01 | 0.02 0.00 | -1.29 -1.29", "O3 | 0.42 -0.15 2.15 | -0.02 -0.02 0.11 | 0.02 0.00 | -1.29 -1.30", "O4 | 2.27 0.88 -0.59 | -0.15 -0.06 0.05 | 0.80 0.00 | -0.79 -1.29", "Zn1 | -2.85 -0.24 0.16 | 0.05 0.00 0.00 | 0.00 0.00 | 1.31 1.31", "O5 | 0.45 -0.19 -3.14 | 0.01 0.00 -0.01 | 0.01 0.00 | -1.30 -1.30", "Zn2 | 2.04 0.73 -2.58 | 0.01 0.01 0.15 | 0.02 0.00 | 1.32 1.30", "Zn3 | 3.74 -0.25 0.17 | -0.14 0.08 -0.05 | 0.02 0.00 | 1.32 1.30", "Zn4 | 2.05 2.71 0.19 | 0.01 -0.12 -0.05 | 0.02 0.00 | 1.32 1.30", "O6 | 3.68 3.55 -0.50 | 0.01 0.03 0.01 | 0.03 0.00 | -1.29 -1.31", "O7 | 5.29 0.75 -0.50 | 0.01 -0.01 0.01 | 0.03 0.00 | -1.30 -1.31"]}, "curves_in_HSE06": {"columns": "x | Q in u½Å | the cell's energy in eV above its own minimum, of v_Zn–H_i(0) | of v_Zn–H_i(-1). Brackets mark a point that the curve leaves out, as one charge's electrons are changing their state there or before it, and a dash one that wasn't obtained.", "points": ["-2.34 | -6.21 | 2.591 | 5.995", "-1.71 | -4.54 | 1.394 | 4.212", "-1.12 | -2.98 | 0.602 | 2.717", "-0.58 | -1.53 | 0.157 | 1.565", "0.00 | 0.00 | 0.000 | 0.657", "0.25 | 0.66 | 0.028 | 0.376", "0.50 | 1.33 | 0.102 | 0.170", "0.75 | 1.99 | 0.204 | 0.043", "1.00 | 2.66 | (0.310) | 0.000", "1.45 | 3.86 | (0.520) | 0.147", "1.91 | 5.08 | – | 0.609", "2.37 | 6.30 | – | 1.407", "2.84 | 7.56 | – | 2.606"]}, "host_crystal": {"primitive_cell_Å": ["3.2354 0.0000 0.0000", "-1.6177 2.8020 0.0000", "0.0000 0.0000 5.2115"], "supercell_matrix": [[2, 4, -1], [1, -3, -1], [-4, -3, -1]], "nearest_image_Å": 12.4, "means_over_directions_in_r²SCAN": {"optical_permittivity": 4.36, "static_permittivity": 9.08, "mean_longitudinal_optical_phonon_meV": 70}, "masses_of_one_band_and_valley_in_HSE06": {"electron": {"density_of_states": 0.25, "harmonic_mean": 0.25}, "hole": {"density_of_states": 1.7, "harmonic_mean": 0.7}}}, "notes_on_the_results": {"notes_with_values_in_HSE06_unless_they_name_another_method": ["In DD-r²SCAN the carrier changes its orbital on the defect between the minima. The curves keep to one orbital, so barriers beyond that change are less sure.", "In r²SCAN the carrier's orbital reaches across much of the cell, so its values may depend on the cell's size."]}, "run_times": ["HSE06 relaxation and search for lower electronic states in our DFT code, 3 runs (140 atoms): 19 to 22 s each on one H100.", "HSE06 in our DFT code: both charges' relaxations, the points of both curves, and the searches for lower electronic states (140 atoms): 154 s on one H100.", "HSE06 relaxation of the perfect supercell, and band edges in the primitive cell, in our DFT code (140 atoms): 13 s on one H200.", "HSE06 electron–phonon couplings with the band edges in our DFT code (140 atoms): 104 s on one H100.", "DD-r²SCAN in our DFT code: both charges' relaxations, the points of both curves, and the searches for lower electronic states (140 atoms): 248 s on one H100.", "DD-r²SCAN relaxation of the perfect supercell, and band edges in the primitive cell, in our DFT code (140 atoms): 17 s on one H200.", "HISS in our DFT code: both charges' relaxations, the points of both curves, and the searches for lower electronic states (140 atoms): 255 s on one H100.", "HISS relaxation of the perfect supercell, and band edges in the primitive cell, in our DFT code (140 atoms): 26 s on one H200.", "r²SCAN in our DFT code: both charges' relaxations, the points of both curves, and the searches for lower electronic states (140 atoms): 783 s on 32 vCPUs (AMD EPYC 9755).", "r²SCAN relaxation of the perfect supercell, and band edges in the primitive cell, in our DFT code (140 atoms): 12 s on 32 vCPUs (AMD EPYC)."]}